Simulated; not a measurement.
{"formula": "Ag3Sn", "space_group": "Pmmn", "property": "dilute substitutional solute", "of": {"solute": "La"}, "method": {"name": "r²SCAN supercell, relaxed in a fixed cell and corrected for its strain", "program": "dft", "known_error": "In pure non-magnetic metals, plain r²SCAN missed 22 measured heats of solution by 0.13 eV on average and up to 0.5, 32 changes of volume by 0.6 Å³ and up to 3.8, with transition metals' the worst, and 18 bindings with a vacancy by 0.07 eV and up to 0.2, and all three heats at saturation were 0.3 to 0.7 eV too high; no compound was checked."}, "notes": ["One atom of La took the place of one of Ag or Sn in a supercell of 48 atoms that repeats every 9.3 Å, and the atoms were relaxed in the fixed cell. Each of three unlike sites was calculated.", "No site between the atoms was calculated. Each relaxation kept its starting symmetry, so a lower form with less would have been missed. Zero-point motion and the entropy of vibrations are left out.", "An element's sites are numbered in the order in which the structure lists them.", "The values leave out spin–orbit coupling.", "The remaining notes are on the crystal's structure and ground state.", "r²SCAN puts grey tin, the reference for Sn, about 0.1 eV per atom too far below white tin, the metal (against the real difference in Mehl et al., arXiv:2010.07168). So a metal's formation energy can be about 0.1 eV too high for each Sn atom, as our fit to measured intermetallics also finds, with a wide scatter. That changes its energy above the hull only where elemental Sn is a competing phase."], "caution": "Some of these results are doubtful; see the notes after them.", "structure": {"origin_choice": 2, "cell": {"a": 4.801, "b": 6.005, "c": 5.219}, "sites": [["Ag", "2a", 0.25, 0.25, 0.1731], ["Ag", "4e", 0.25, 0.0004, 0.6623], ["Sn", "2b", 0.25, 0.75, 0.1679]], "relaxed_in": "r²SCAN", "starting_structure": "a measured one from the Crystallography Open Database"}, "values": {"replaces": "Ag", "site": ["Ag", "2a", 0.25, 0.25, 0.1731], "heat_of_solution_from_its_element_eV": -0.66, "chemical_potential_of_the_replaced_atom_for_that_heat_from_its_element_eV": 0.0, "heat_of_solution_at_saturation_eV": 1.72, "change_of_volume_Å3_per_solute_atom": 25.6}, "ground_state": {"method": "r²SCAN", "program": "dft", "energy_above_hull_meV_per_atom": 19, "magnetic_order": "none"}, "notes_on_the_results": {"notes": ["Its heat of solution on Ag1 is −0.66 eV, counted from double hcp La (space group P6_3/mmc), so dissolving it gives off heat. That is for the growth of the host that favours the solute most, with a chemical potential, counted from the element at 0 K, of 0.00 eV for Ag, in equilibrium with elemental Sn. It would be −0.43 eV on Ag2 and −0.12 eV on Sn, in the growth that favours each. At saturation the heat on Ag1 is 1.72 eV, with chemical potentials, counted from the elements at 0 K, of −2.38 eV for La and 0.00 eV for Ag, in equilibrium with elemental Ag and solid La₂Ag₃Sn₆ (structure by analogy). The higher that is, the less dissolves.", "Relaxing moves the nearest atoms: 8 Ag by 0.21 Å outwards on average; 4 Sn by 0.17 Å outwards on average. By the cell's stress and the host's bulk modulus, each atom of La would swell the crystal by 25.6 Å³, or 136% of a mean atom's volume. For the fixed cell's strain, 0.13 eV has been taken off its energy there. For so large a misfit, larger cells changed the heats by up to 0.2 eV in our tests. No moment was put on the solute."]}, "run_times": {"this_property": ["Choice of a supercell: 3 s on 16 vCPUs (Intel Xeon).", "r²SCAN single point, 9 runs: from 12 s (8 atoms, 1,134 k-points) to 5.2 min (48 atoms, 189 k-points) on 16 vCPUs (AMD EPYC), summing to 15 min.", "r²SCAN relaxation in a fixed cell, 6 runs (48 atoms, 18 k-points): from 46 s (4 steps) to 85 s (5 steps) on 16 vCPUs (AMD EPYC), summing to 5.8 min.", "Together these used 5.6 vCPU-hours.", "Its runs, timed or not, include those on the perfect crystal, but not any shared ones behind its elements' energies and its competing phases."]}}